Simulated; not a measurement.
{"series": "Responses to fields and strains: AlN with n Ga on cation sites and n Lu on cation sites, in a cell of 48 formula units, stress-free", "what_changes": "the number n", "about": "These values are gathered from the members' own records, and the series may have further members that aren't given here. A pair of members is compared in the methods that have both. The methods disagree on it if two put it in opposite orders, each by more than any stated margin, and it's otherwise too close to tell if one is within that margin. Signs are counted likewise. A percentage is null where the mean size is within the margin. Agreement between methods doesn't show that they're right.", "quantities": [{"quantity": "the wurtzite phase's static permittivity along c", "methods_and_checks": ["DFT, for one domain at 0 K, from structures that the learned potential PET-MAD proposed. Each functional has its own relaxations. Against measurements, the static permittivity of stress-free cells in r²SCAN+rVV10 had errors of −35 to +15% (9 values) in AlN and its alloys."], "members": [{"member": "n = 0 (Al48N48)", "r²SCAN+rVV10": 9.15, "r²SCAN": 9.17, "PBEsol": 9.79, "LDA": 9.53, "HSE06": 9.15}, {"member": "n = 2 (Al44Ga2Lu2N48)", "r²SCAN+rVV10": 9.51, "r²SCAN": 9.54, "PBEsol": 10.17, "LDA": 9.9, "HSE06": 9.51}, {"member": "n = 4 (Al40Ga4Lu4N48)", "r²SCAN+rVV10": 9.87, "r²SCAN": 9.9, "PBEsol": 10.53, "LDA": 10.25, "HSE06": 9.85}, {"member": "n = 6 (Al36Ga6Lu6N48)", "r²SCAN+rVV10": 10.3, "r²SCAN": 10.33, "PBEsol": 10.96, "LDA": 10.66, "HSE06": 10.29}, {"member": "n = 8 (Al32Ga8Lu8N48)", "r²SCAN+rVV10": 10.75, "r²SCAN": 10.79, "PBEsol": 11.42, "LDA": 11.12, "HSE06": 10.74}], "agreement": {"margin": 0.05, "all methods": {"on_each_member's_sign": {"agree": 5, "disagree": 0}, "on_each_pair's_order": {"agree": 10, "disagree": 0}}, "r²SCAN against r²SCAN+rVV10": {"on_each_member's_sign": {"agree": 5, "disagree": 0}, "on_each_pair's_order": {"agree": 10, "disagree": 0}, "mean_difference": 0.03, "mean_absolute_difference_as_percent_of_the_mean_size": 0.3, "mean_absolute_difference_in_changes_between_members_as_percent_of_their_mean_size": 1.0}, "PBEsol against r²SCAN+rVV10": {"on_each_member's_sign": {"agree": 5, "disagree": 0}, "on_each_pair's_order": {"agree": 10, "disagree": 0}, "mean_difference": 0.658, "mean_absolute_difference_as_percent_of_the_mean_size": 6.6, "mean_absolute_difference_in_changes_between_members_as_percent_of_their_mean_size": 1.5}, "LDA against r²SCAN+rVV10": {"on_each_member's_sign": {"agree": 5, "disagree": 0}, "on_each_pair's_order": {"agree": 10, "disagree": 0}, "mean_difference": 0.376, "mean_absolute_difference_as_percent_of_the_mean_size": 3.8, "mean_absolute_difference_in_changes_between_members_as_percent_of_their_mean_size": 1.8}, "HSE06 against r²SCAN+rVV10": {"on_each_member's_sign": {"agree": 5, "disagree": 0}, "on_each_pair's_order": {"agree": 10, "disagree": 0}, "mean_difference": -0.008, "mean_absolute_difference_as_percent_of_the_mean_size": 0.1, "mean_absolute_difference_in_changes_between_members_as_percent_of_their_mean_size": 1.3}}}, {"quantity": "the wurtzite phase's e33, in C/m²", "methods_and_checks": ["DFT, for one domain at 0 K, from structures that the learned potential PET-MAD proposed. Each functional has its own relaxations. Against measurements, the constants e of stress-free cells in r²SCAN+rVV10 had errors of −13 to +24% (14 values) in AlN and its alloys."], "members": [{"member": "n = 0 (Al48N48)", "r²SCAN+rVV10": 1.51, "r²SCAN": 1.46, "PBEsol": 1.59, "LDA": 1.64, "HSE06": 1.53}, {"member": "n = 2 (Al44Ga2Lu2N48)", "r²SCAN+rVV10": 1.54, "r²SCAN": 1.49, "PBEsol": 1.6, "LDA": 1.66, "HSE06": 1.56}, {"member": "n = 4 (Al40Ga4Lu4N48)", "r²SCAN+rVV10": 1.55, "r²SCAN": 1.5, "PBEsol": 1.61, "LDA": 1.67, "HSE06": 1.57}, {"member": "n = 6 (Al36Ga6Lu6N48)", "r²SCAN+rVV10": 1.61, "r²SCAN": 1.55, "PBEsol": 1.65, "LDA": 1.71, "HSE06": 1.63}, {"member": "n = 8 (Al32Ga8Lu8N48)", "r²SCAN+rVV10": 1.69, "r²SCAN": 1.63, "PBEsol": 1.73, "LDA": 1.8, "HSE06": 1.71}], "agreement": {"margin": 0.015, "all methods": {"on_each_member's_sign": {"agree": 5, "disagree": 0}, "on_each_pair's_order": {"agree": 8, "disagree": 0, "too_close_to_tell": 2}}, "r²SCAN against r²SCAN+rVV10": {"on_each_member's_sign": {"agree": 5, "disagree": 0}, "on_each_pair's_order": {"agree": 9, "disagree": 0, "too_close_to_tell": 1}, "mean_difference": -0.054, "mean_absolute_difference_as_percent_of_the_mean_size": 3.4, "mean_absolute_difference_in_changes_between_members_as_percent_of_their_mean_size": 7.0}, "PBEsol against r²SCAN+rVV10": {"on_each_member's_sign": {"agree": 5, "disagree": 0}, "on_each_pair's_order": {"agree": 8, "disagree": 0, "too_close_to_tell": 2}, "mean_difference": 0.056, "mean_absolute_difference_as_percent_of_the_mean_size": 3.5, "mean_absolute_difference_in_changes_between_members_as_percent_of_their_mean_size": 23.3}, "LDA against r²SCAN+rVV10": {"on_each_member's_sign": {"agree": 5, "disagree": 0}, "on_each_pair's_order": {"agree": 9, "disagree": 0, "too_close_to_tell": 1}, "mean_difference": 0.116, "mean_absolute_difference_as_percent_of_the_mean_size": 7.3, "mean_absolute_difference_in_changes_between_members_as_percent_of_their_mean_size": 16.3}, "HSE06 against r²SCAN+rVV10": {"on_each_member's_sign": {"agree": 5, "disagree": 0}, "on_each_pair's_order": {"agree": 9, "disagree": 0, "too_close_to_tell": 1}, "mean_difference": 0.02, "mean_absolute_difference_as_percent_of_the_mean_size": 1.3, "mean_absolute_difference_in_changes_between_members_as_percent_of_their_mean_size": 0.0}}}, {"quantity": "the wurtzite phase's d33 with its plane clamped, in pm/V", "methods_and_checks": ["DFT, for one domain at 0 K, from structures that the learned potential PET-MAD proposed. Each functional has its own relaxations. Against measurements, the constants d of stress-free cells in r²SCAN+rVV10 had errors of −22 to +28% (9 values) in AlN and its alloys."], "members": [{"member": "n = 0 (Al48N48)", "r²SCAN+rVV10": 3.92, "r²SCAN": 3.81, "PBEsol": 4.48, "LDA": 4.43, "HSE06": 4.02}, {"member": "n = 2 (Al44Ga2Lu2N48)", "r²SCAN+rVV10": 4.26, "r²SCAN": 4.14, "PBEsol": 4.83, "LDA": 4.78, "HSE06": 4.39}, {"member": "n = 4 (Al40Ga4Lu4N48)", "r²SCAN+rVV10": 4.56, "r²SCAN": 4.42, "PBEsol": 5.13, "LDA": 5.08, "HSE06": 4.69}, {"member": "n = 6 (Al36Ga6Lu6N48)", "r²SCAN+rVV10": 5.13, "r²SCAN": 4.95, "PBEsol": 5.68, "LDA": 5.64, "HSE06": 5.28}, {"member": "n = 8 (Al32Ga8Lu8N48)", "r²SCAN+rVV10": 5.72, "r²SCAN": 5.52, "PBEsol": 6.34, "LDA": 6.3, "HSE06": 5.86}], "agreement": {"margin": 0.05, "all methods": {"on_each_member's_sign": {"agree": 5, "disagree": 0}, "on_each_pair's_order": {"agree": 10, "disagree": 0}}, "r²SCAN against r²SCAN+rVV10": {"on_each_member's_sign": {"agree": 5, "disagree": 0}, "on_each_pair's_order": {"agree": 10, "disagree": 0}, "mean_difference": -0.15, "mean_absolute_difference_as_percent_of_the_mean_size": 3.2, "mean_absolute_difference_in_changes_between_members_as_percent_of_their_mean_size": 5.4}, "PBEsol against r²SCAN+rVV10": {"on_each_member's_sign": {"agree": 5, "disagree": 0}, "on_each_pair's_order": {"agree": 10, "disagree": 0}, "mean_difference": 0.574, "mean_absolute_difference_as_percent_of_the_mean_size": 12.2, "mean_absolute_difference_in_changes_between_members_as_percent_of_their_mean_size": 3.4}, "LDA against r²SCAN+rVV10": {"on_each_member's_sign": {"agree": 5, "disagree": 0}, "on_each_pair's_order": {"agree": 10, "disagree": 0}, "mean_difference": 0.528, "mean_absolute_difference_as_percent_of_the_mean_size": 11.2, "mean_absolute_difference_in_changes_between_members_as_percent_of_their_mean_size": 3.4}, "HSE06 against r²SCAN+rVV10": {"on_each_member's_sign": {"agree": 5, "disagree": 0}, "on_each_pair's_order": {"agree": 10, "disagree": 0}, "mean_difference": 0.13, "mean_absolute_difference_as_percent_of_the_mean_size": 2.8, "mean_absolute_difference_in_changes_between_members_as_percent_of_their_mean_size": 2.5}}}, {"quantity": "the wurtzite phase's thickness coupling kt², in %", "methods_and_checks": ["DFT, for one domain at 0 K, from structures that the learned potential PET-MAD proposed. Each functional has its own relaxations. Against measurements, the coupling of stress-free cells in r²SCAN+rVV10 had errors of −4 to +94% (7 values) in AlN and its alloys."], "members": [{"member": "n = 0 (Al48N48)", "r²SCAN+rVV10": 6.8, "r²SCAN": 6.4, "PBEsol": 7.6, "LDA": 7.9, "HSE06": 7.1}, {"member": "n = 2 (Al44Ga2Lu2N48)", "r²SCAN+rVV10": 7.2, "r²SCAN": 6.8, "PBEsol": 7.9, "LDA": 8.3, "HSE06": 7.5}, {"member": "n = 4 (Al40Ga4Lu4N48)", "r²SCAN+rVV10": 7.5, "r²SCAN": 7.0, "PBEsol": 8.1, "LDA": 8.5, "HSE06": 7.8}, {"member": "n = 6 (Al36Ga6Lu6N48)", "r²SCAN+rVV10": 8.3, "r²SCAN": 7.7, "PBEsol": 8.8, "LDA": 9.3, "HSE06": 8.6}, {"member": "n = 8 (Al32Ga8Lu8N48)", "r²SCAN+rVV10": 9.2, "r²SCAN": 8.6, "PBEsol": 9.8, "LDA": 10.3, "HSE06": 9.5}], "agreement": {"margin": 0.15, "all methods": {"on_each_member's_sign": {"agree": 5, "disagree": 0}, "on_each_pair's_order": {"agree": 10, "disagree": 0}}, "r²SCAN against r²SCAN+rVV10": {"on_each_member's_sign": {"agree": 5, "disagree": 0}, "on_each_pair's_order": {"agree": 10, "disagree": 0}, "mean_difference": -0.5, "mean_absolute_difference_as_percent_of_the_mean_size": 6.4, "mean_absolute_difference_in_changes_between_members_as_percent_of_their_mean_size": 10.2}, "PBEsol against r²SCAN+rVV10": {"on_each_member's_sign": {"agree": 5, "disagree": 0}, "on_each_pair's_order": {"agree": 10, "disagree": 0}, "mean_difference": 0.64, "mean_absolute_difference_as_percent_of_the_mean_size": 8.2, "mean_absolute_difference_in_changes_between_members_as_percent_of_their_mean_size": 11.9}, "LDA against r²SCAN+rVV10": {"on_each_member's_sign": {"agree": 5, "disagree": 0}, "on_each_pair's_order": {"agree": 10, "disagree": 0}, "mean_difference": 1.06, "mean_absolute_difference_as_percent_of_the_mean_size": 13.6, "mean_absolute_difference_in_changes_between_members_as_percent_of_their_mean_size": 5.1}, "HSE06 against r²SCAN+rVV10": {"on_each_member's_sign": {"agree": 5, "disagree": 0}, "on_each_pair's_order": {"agree": 10, "disagree": 0}, "mean_difference": 0.3, "mean_absolute_difference_as_percent_of_the_mean_size": 3.8, "mean_absolute_difference_in_changes_between_members_as_percent_of_their_mean_size": 0.0}}}, {"quantity": "the wurtzite phase's C33, in GPa", "methods_and_checks": ["DFT, for one domain at 0 K, from structures that the learned potential PET-MAD proposed. Each functional has its own relaxations. Against measurements, the stiffness of stress-free cells in r²SCAN+rVV10 had errors of −16 to +14% (19 values) in AlN and its alloys."], "members": [{"member": "n = 0 (Al48N48)", "r²SCAN+rVV10": 384.0, "r²SCAN": 384.0, "PBEsol": 354.0, "LDA": 371.0, "HSE06": 381.0}, {"member": "n = 2 (Al44Ga2Lu2N48)", "r²SCAN+rVV10": 360.0, "r²SCAN": 360.0, "PBEsol": 332.0, "LDA": 348.0, "HSE06": 356.0}, {"member": "n = 4 (Al40Ga4Lu4N48)", "r²SCAN+rVV10": 339.0, "r²SCAN": 339.0, "PBEsol": 313.0, "LDA": 328.0, "HSE06": 335.0}, {"member": "n = 6 (Al36Ga6Lu6N48)", "r²SCAN+rVV10": 313.0, "r²SCAN": 313.0, "PBEsol": 290.0, "LDA": 304.0, "HSE06": 309.0}, {"member": "n = 8 (Al32Ga8Lu8N48)", "r²SCAN+rVV10": 296.0, "r²SCAN": 295.0, "PBEsol": 274.0, "LDA": 287.0, "HSE06": 292.0}], "agreement": {"margin": 1.5, "all methods": {"on_each_member's_sign": {"agree": 5, "disagree": 0}, "on_each_pair's_order": {"agree": 10, "disagree": 0}}, "r²SCAN against r²SCAN+rVV10": {"on_each_member's_sign": {"agree": 5, "disagree": 0}, "on_each_pair's_order": {"agree": 10, "disagree": 0}, "mean_difference": -0.2, "mean_absolute_difference_as_percent_of_the_mean_size": 0.1, "mean_absolute_difference_in_changes_between_members_as_percent_of_their_mean_size": 0.9}, "PBEsol against r²SCAN+rVV10": {"on_each_member's_sign": {"agree": 5, "disagree": 0}, "on_each_pair's_order": {"agree": 10, "disagree": 0}, "mean_difference": -25.8, "mean_absolute_difference_as_percent_of_the_mean_size": 7.6, "mean_absolute_difference_in_changes_between_members_as_percent_of_their_mean_size": 9.4}, "LDA against r²SCAN+rVV10": {"on_each_member's_sign": {"agree": 5, "disagree": 0}, "on_each_pair's_order": {"agree": 10, "disagree": 0}, "mean_difference": -10.8, "mean_absolute_difference_as_percent_of_the_mean_size": 3.2, "mean_absolute_difference_in_changes_between_members_as_percent_of_their_mean_size": 4.9}, "HSE06 against r²SCAN+rVV10": {"on_each_member's_sign": {"agree": 5, "disagree": 0}, "on_each_pair's_order": {"agree": 10, "disagree": 0}, "mean_difference": -3.8, "mean_absolute_difference_as_percent_of_the_mean_size": 1.1, "mean_absolute_difference_in_changes_between_members_as_percent_of_their_mean_size": 0.9}}}]}